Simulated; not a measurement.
{"formula": "BaCaTe4", "space_group": "P4/nbm", "property": "self-trapping of a carrier as a small polaron", "of": {"carrier": "electron"}, "method": {"name": "r²SCAN+rVV10 supercell at one k-point, searched from several distortions in PBEsol, with the carrier's self-interaction avoided by taking its energy from an orbital of the distorted, neutral cell and its forces from a run with a twentieth of it, and corrected for the cell's size", "program": "VASP 6.6.1, with our DFT code for the permittivities, and pydefect 0.10.1 for the correction", "known_error": "In 34 cases in oxides and halides, of which only three were free holes, it agreed with measurement on whether a carrier traps itself."}, "notes": ["A starting distortion around a single atom was calculated for Ca, and for no other element.", "The values leave out spin–orbit coupling."], "caution": "The crystal's structure or ground state is in some doubt; see the notes after the results.", "values": {"trapping_energy_eV": 0.0}, "structure": {"origin_choice": 2, "cell": {"a": 7.005, "c": 8.461}, "sites": [["Ba", "2a", 0.25, 0.25, 0], ["Ca", "2b", 0.25, 0.25, 0.5], ["Te", "8m", 0.1091, 0.8909, 0.2734]], "relaxed_in": "r²SCAN+rVV10", "starting_structure": "a calculated one from the Alexandria database"}, "ground_state": {"method": "r²SCAN+rVV10", "program": "our DFT code", "energy_above_hull_meV_per_atom": 34, "magnetic_order": "none"}, "notes_on_the_results": {"notes": ["The supercell has 48 atoms, and its images lie 13.0 Å apart. In that cell, at one mean-value k-point, away from Γ, VASP relaxed two starting distortions with PBEsol, and then with r²SCAN+rVV10 the lowest that stayed localised and the likeliest that didn't. In r²SCAN+rVV10, at that k-point, the undistorted cell's lowest empty orbital is 81% on Te, 10% on Ca and 10% on Ba, counting only what lies within spheres about the atoms, which would miss much of it if it is s-like. The electron's level is the energy of the lowest empty orbital of the distorted, neutral cell.", "A localised electron is only metastable, and costs 0.04 eV more than a free one at the conduction-band bottom. So the trapping energy is given as 0, though that cost is within this method's error. Its level lies 0.37 eV below that edge, and the distortion costs 0.41 eV.", "The carrier is shared by two Te that were already bonded, and hold 34% of its orbital each. Their bond lengthens from 2.81 to 3.12 Å. The first Te's 2 bonds to Ca, of 3.31 Å, shorten by 0.10 Å, and its 2 bonds to Ba, of 3.56 Å, shorten by 0.09 Å.", "These energies already include pydefect's correction for the cell's small size, mostly for the ions' polarisation beyond it. It lowers the electron's energy by 0.07 eV and deepens its level by 0.14 eV, but those parts depend on the supercell, and only the totals belong to the crystal. The correction uses a high-frequency permittivity of 6.0 to 10.0 by axis, and a static permittivity of 10.6 to 14.0 by axis.", "The remaining notes are on the crystal's structure and ground state.", "In r²SCAN+rVV10, a gap as narrow as this crystal's is often half the real one, or less."]}, "run_times": {"this_property": ["Our DFT code, r²SCAN single point, 2 runs (12 atoms): 8 s (36 k-points) and 15 s (96 k-points) on 4 vCPUs.", "Our DFT code, r²SCAN single point with band energies, 2 runs (12 atoms, 64 k-points): 14 s (bands at 10 k-points) and 2.0 min (bands at 39 k-points) on 4 vCPUs.", "Our DFT code, r²SCAN DFPT Γ-point phonons, permittivity and Born charges with their ground state (12 atoms, 64 k-points, further k-points of its own for the field's response): 81 s on 16 vCPUs (AMD EPYC).", "pydefect, finite-size charge corrections, 2 runs: 3 s each on 4 vCPUs (AMD EPYC)."]}}